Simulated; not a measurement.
{"material": "amorphous Ti₅₃Hf₃₈Nb₉ oxide", "family": "optical oxide films and glasses", "design": {"base": "Ti", "second": "Nb", "second_percent": 9, "third": "Hf", "third_percent": 38, "fourth": null, "fourth_percent": 0}, "nominal_atomic_percent": {"Hf": 12.48, "Nb": 2.96, "O": 67.16, "Ti": 17.41}, "method": "One cell of this glass, which learned potentials quenched from the melt and DFT then relaxed. One cell's values scatter about the glass's. Springs kept the hot anions from pairing. So fast a quench leaves more disorder than a real glass has, and the composition may really crystallise or unmix. VASP then calculated the cells in r²SCAN+rVV10 at one k-point, without spin. A cell counts as relaxed if no force is over 0.15 eV/Å. A learned potential proposes how the ions follow a strain or a field, and directions in which it slides are pinned. That can leave one cell's modulus a fifth too high. The moduli are Voigt's averages, an upper bound. Neighbours are counted within 1.32 times the cation's usual distance to its three nearest anions, and their means are over the cations. The mean bond length averages each kind of bond's median. The formation energy is from the elements' crystals and molecules, whose runs had their own cutoff and k-meshes, with no correction. The electrons' responses are plain r²SCAN's. The spectrum is of independent electrons on a finer mesh, with the empty bands raised by HSE06's shift. Tauc's line is fitted where α is 30,000 to 200,000 per cm, and no gap is given where it ends well below the cells' lowest transitions. The index is at 633 nm, from ε∞ in a finite field, with that spectrum's dispersion.", "check_against_measurements": {"summary": "Against measurements on dense films and bulk glasses of oxides and oxynitrides, this method's mean error, and its root-mean-square error in a change, were: density 1% low and 5% (45 cases); Young's modulus 18% low and 21% (29 cases); index 1% high and 3% (34 cases); dielectric constant κ 3% low and 37% (76 cases); Tauc gap 13% low and 23% (31 cases, and 1 with no value). Over amorphous materials of all sorts, they were 1% high and 2% for 50 bond lengths, and 1% high and 13% for 53 coordination numbers. No formation energy or thermal conductivity was compared.", "properties": {"density": {"bar": "met", "least_change_taken_as_resolved": "12%"}, "Young's modulus": {"bar": "missed, with an error in a change of 21% (23% among films), against a bar of 11% and 64% for predicting no change", "least_change_taken_as_resolved": "26%"}, "refractive index": {"bar": "missed, with an error in a change of 4.1% among films, against a bar of 3.5% and 19% for predicting no change", "least_change_taken_as_resolved": "7%"}, "dielectric constant κ": {"bar": "missed, with an error in a change of 37% (45% among films), against a bar of 15% and 90% for predicting no change", "least_change_taken_as_resolved": "57%"}, "Tauc gap": {"bar": "missed, with an error in a change of 23%, against a bar of 9% and 39% for predicting no change", "least_change_taken_as_resolved": "26%"}, "mean bond length": {"bar": "missed, with an error in a change of 2.7% among films, against a bar of 2% and 22% for predicting no change", "least_change_taken_as_resolved": "4%"}, "mean coordination number": {"bar": "missed, with an error in a change of 13% (15% among films), against a bar of 10% and 69% for predicting no change", "least_change_taken_as_resolved": "17%"}}}, "atoms_in_the_cell": {"Hf": 13, "Nb": 2, "O": 67, "Ti": 18}, "density_g_per_cm3": 6.145, "youngs_modulus_gpa": 116.48, "mean_coordination": 5.667, "mean_bond_length_angstrom": 2.003, "formation_energy_ev_per_atom": -3.426, "static_dielectric_constant": 25.885, "refractive_index": 2.25, "tauc_gap_ev": 4.161, "bulk_modulus_gpa": 114.471, "shear_modulus_gpa": 43.776, "electronic_dielectric_constant": 4.821, "hse06_gap_between_levels_at_gamma_ev": 4.036, "failures": [], "structure_from_the_learned_potential": {"cubic_cell_side_angstrom": 10.633, "positions_angstrom": {"Hf": [[7.006, 8.634, 9.338], [3.947, 0.684, 7.39], [5.02, 2.132, 4.379], [2.761, 7.426, 2.012], [1.951, 5.915, 9.061], [2.502, 3.719, 1.418], [5.401, 5.591, 10.37], [5.532, 2.55, 10.381], [0.431, 0.579, 8.291], [3.416, 5.203, 4.496], [3.213, 9.997, 3.921], [9.102, 2.93, 9.396], [5.674, 10.087, 1.576]], "Nb": [[7.744, 3.925, 6.254], [7.586, 9.466, 3.986]], "O": [[5.602, 1.096, 6.202], [8.567, 3.394, 2.782], [0.888, 3.207, 2.748], [4.668, 6.684, 1.319], [5.121, 8.796, 10.286], [7.468, 0.103, 2.526], [7.416, 5.991, 2.841], [6.167, 8.832, 5.191], [6.303, 7.696, 7.67], [8.93, 8.185, 9.83], [1.761, 3.873, 5.397], [0.856, 9.994, 6.346], [5.834, 2.512, 2.536], [8.726, 4.845, 8.907], [9.325, 5.728, 1.133], [4.075, 7.278, 3.714], [6.656, 4.336, 0.821], [8.499, 7.871, 4.126], [2.486, 5.514, 2.628], [0.434, 9.349, 8.936], [7.524, 2.087, 10.579], [0.115, 6.655, 9.652], [3.215, 1.139, 5.143], [2.139, 1.587, 7.559], [10.476, 7.401, 6.145], [0.089, 2.73, 8.228], [3.256, 8.937, 5.616], [9.651, 0.868, 9.825], [9.917, 0.619, 1.814], [10.063, 8.257, 1.72], [6.592, 5.202, 6.728], [10.002, 3.331, 0.45], [1.192, 9.83, 0.762], [7.268, 10.03, 0.214], [5.284, 4.988, 3.565], [2.886, 10.318, 9.427], [5.017, 0.214, 3.499], [9.77, 9.886, 3.961], [9.357, 4.578, 5.742], [7.036, 6.69, 10.139], [1.714, 4.842, 0.056], [6.384, 8.462, 2.619], [4.637, 0.933, 0.656], [3.665, 9.438, 1.85], [2.22, 7.733, 7.87], [4.237, 3.917, 0.494], [10.29, 5.706, 3.552], [2.965, 4.263, 8.09], [4.396, 9.333, 7.726], [0.193, 1.79, 5.113], [4.875, 1.672, 8.735], [7.769, 2.564, 7.642], [1.69, 8.611, 3.264], [1.74, 0.559, 3.119], [6.902, 3.081, 4.844], [4.33, 6.279, 6.222], [7.989, 0.212, 5.316], [0.766, 5.187, 7.439], [7.059, 10.264, 8.146], [9.399, 0.572, 7.208], [3.351, 3.127, 3.459], [4.419, 3.706, 5.884], [4.036, 6.471, 9.098], [5.605, 4.187, 8.915], [2.14, 1.899, 0.518], [2.262, 7.666, 10.584], [1.929, 6.5, 5.238]], "Ti": [[8.923, 6.218, 10.032], [10.058, 0.221, 5.49], [5.108, 8.053, 6.422], [0.293, 9.859, 2.444], [4.746, 4.786, 7.295], [1.559, 3.462, 7.22], [1.616, 8.179, 6.251], [2.761, 0.272, 0.549], [0.195, 8.407, 10.361], [7.335, 0.819, 6.958], [6.816, 4.01, 2.606], [5.641, 6.74, 2.869], [1.708, 2.22, 4.135], [3.615, 8.521, 9.272], [9.992, 4.09, 2.064], [0.223, 5.78, 5.625], [9.155, 6.822, 2.754], [8.525, 0.675, 0.708]]}}, "structure_relaxed_by_dft": {"cubic_cell_side_angstrom": 10.626, "positions_angstrom": {"Hf": [[6.996, 8.616, 9.333], [3.912, 0.628, 7.352], [5.045, 2.12, 4.422], [2.751, 7.426, 2.004], [1.938, 5.915, 9.047], [2.518, 3.731, 1.431], [5.371, 5.595, 10.374], [5.529, 2.543, 10.303], [0.426, 0.582, 8.279], [3.409, 5.19, 4.502], [3.24, 9.973, 3.916], [9.098, 2.906, 9.398], [5.668, 10.088, 1.551]], "Nb": [[7.774, 3.948, 6.372], [7.571, 9.468, 3.969]], "O": [[5.573, 0.996, 6.188], [8.559, 3.423, 2.802], [0.896, 3.209, 2.748], [4.647, 6.671, 1.337], [5.121, 8.785, 10.291], [7.482, 0.111, 2.509], [7.398, 6.013, 2.813], [6.133, 8.779, 5.146], [6.321, 7.674, 7.643], [8.913, 8.153, 9.812], [1.778, 3.866, 5.382], [0.839, 9.989, 6.354], [5.876, 2.543, 2.63], [8.697, 4.814, 8.831], [9.301, 5.743, 1.109], [4.054, 7.333, 3.711], [6.661, 4.319, 0.788], [8.494, 7.875, 4.098], [2.5, 5.514, 2.641], [0.417, 9.346, 8.932], [7.508, 2.069, 10.571], [0.102, 6.643, 9.615], [3.21, 1.128, 5.136], [2.128, 1.579, 7.546], [10.456, 7.408, 6.148], [0.09, 2.734, 8.221], [3.253, 8.976, 5.657], [9.656, 0.878, 9.822], [9.934, 0.646, 1.802], [10.061, 8.282, 1.705], [6.547, 5.212, 6.701], [9.985, 3.353, 0.456], [1.198, 9.82, 0.757], [7.282, 10.001, 0.214], [5.289, 5.023, 3.591], [2.875, 10.313, 9.415], [5.042, 0.204, 3.49], [9.765, 9.897, 3.94], [9.361, 4.579, 5.731], [7.02, 6.66, 10.102], [1.73, 4.875, 0.083], [6.392, 8.466, 2.578], [4.642, 0.955, 0.643], [3.666, 9.432, 1.836], [2.212, 7.732, 7.865], [4.254, 3.894, 0.497], [10.29, 5.733, 3.525], [2.952, 4.26, 8.101], [4.421, 9.299, 7.751], [0.221, 1.779, 5.121], [4.86, 1.641, 8.678], [7.727, 2.535, 7.725], [1.694, 8.616, 3.279], [1.777, 0.556, 3.092], [6.938, 2.989, 5.043], [4.293, 6.265, 6.215], [7.977, 0.162, 5.326], [0.771, 5.185, 7.417], [7.076, 10.247, 8.143], [9.39, 0.614, 7.189], [3.37, 3.127, 3.462], [4.411, 3.682, 5.885], [4.026, 6.479, 9.101], [5.586, 4.191, 8.903], [2.138, 1.911, 0.53], [2.237, 7.658, 10.573], [1.92, 6.505, 5.234]], "Ti": [[8.909, 6.189, 9.98], [10.048, 0.216, 5.489], [5.111, 8.021, 6.416], [0.312, 9.891, 2.448], [4.739, 4.777, 7.289], [1.56, 3.449, 7.213], [1.612, 8.167, 6.242], [2.757, 0.284, 0.554], [0.185, 8.398, 10.353], [7.311, 0.824, 6.956], [6.819, 4.056, 2.567], [5.625, 6.774, 2.894], [1.723, 2.218, 4.133], [3.61, 8.521, 9.267], [9.989, 4.102, 2.073], [0.207, 5.786, 5.619], [9.152, 6.842, 2.715], [8.514, 0.671, 0.72]]}}, "run_times": ["melt and quench on the learned potential PET-MAD-S 1.6 (with VASP's single points, to correct its pressure), 6 runs (100 to 101 atoms): 6,224 to 7,401 s each on 4 vCPUs (AMD EPYC).", "r²SCAN+rVV10 relaxation in VASP, 6 runs (100 to 101 atoms): 482 to 2,370 s each on 16 vCPUs (AMD EPYC, Intel Xeon).", "r²SCAN response to a field in VASP, 4 runs (100 to 101 atoms): 1,368 to 3,143 s each on 16 vCPUs (AMD EPYC, Intel Xeon).", "r²SCAN+rVV10 force constants in VASP, 4 runs (100 to 101 atoms): 667 to 1,943 s each on 16 vCPUs (AMD EPYC, Intel Xeon).", "r²SCAN+rVV10 elastic constants in VASP, 6 runs (100 to 101 atoms): 1,203 to 2,489 s each on 16 vCPUs (AMD EPYC, Intel Xeon).", "HSE06 levels in VASP, 4 runs (100 to 101 atoms): 212 to 459 s each on 16 vCPUs (AMD EPYC, Intel Xeon).", "r²SCAN optical spectrum in VASP, 4 runs (100 to 101 atoms): 584 to 1,548 s each on 16 vCPUs (AMD EPYC, Intel Xeon)."]}